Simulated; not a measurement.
{"formula": "Cu6AuGa2", "space_group": "Immm", "property": "relaxed structure and formation energy", "method": {"name": "r²SCAN", "program": "dft", "known_error": "On alloys and other crystals with few anions or none in our tests, it missed measured formation enthalpies by 0.05 eV per atom and volumes by 1.5% on average. Its competing phases and elements may have used any of our builds. Put on one zero, their energies agreed within 0.13 meV per atom in nine of ten, but about one magnetic run in fifty ended in another state."}, "notes": ["A learned potential took the relaxation's first steps, and DFT finished it. No distortion of lower symmetry was looked for, except any that an order of spins or orbitals brings, so the crystal may be unstable against one.", "The values with spin–orbit coupling rest on a further run, with no atom moved. All the others leave it out.", "The hull is built from a list of measured and predicted phases of these elements, in the same method. Most of those were relaxed by a learned potential and then loosely by DFT, which in a few left the potential's cell as it was.", "In our tests the cohesive energies of 22 transition metals missed by 0.4 eV per atom on average, and a compound carries its elements' errors in proportion.", "The states at the Fermi level are averaged over about 0.1 eV.", "A label such as Cu1 counts that element's sites, in the structure's order.", "The formation energy is relative to fcc Cu, fcc Au and α-Ga.", "Our list of phases has no other structure of this formula, so none was compared."], "structure": {"cell": {"a": 4.034, "b": 4.986, "c": 12.031}, "sites": [["Cu", "4i", 0, 0, 0.2141], ["Cu", "8l", 0, 0.255, 0.3937], ["Au", "2a", 0, 0, 0], ["Ga", "4j", 0.5, 0, 0.3426]], "relaxed_in": "r²SCAN", "before_relaxation": {"source": "a calculated one from the Alexandria database", "space_group": "Immm", "cell": {"a": 4.1, "b": 5.038, "c": 12.174}, "sites": [["Cu", "4i", 0, 0, 0.2139], ["Cu", "8l", 0, 0.2553, 0.3938], ["Au", "2a", 0, 0, 0], ["Ga", "4j", 0.5, 0, 0.3419]]}}, "values": {"formation_energy_eV_per_atom": -0.036, "energy_above_hull_meV_per_atom": 67, "cohesive_energy_eV_per_atom": 3.64, "band_gap_eV": 0.0, "states_at_fermi_level_per_eV_per_atom": 0.29, "unenhanced_sommerfeld_coefficient_mJ_per_K2_per_mol_of_atoms": 0.68, "density_g_per_cm3": 9.85, "volume_Å3_per_atom": 13.44, "magnetic_order": "none", "formation_energy_with_spin_orbit_eV_per_atom": -0.041, "band_gap_with_spin_orbit_eV": 0.0, "states_at_fermi_level_with_spin_orbit_per_eV_per_atom": 0.29, "dimensions_of_bonding": 3, "is_polar": false, "nearest_neighbours_Å": {"Cu–Cu": 2.44, "Cu–Ga": 2.46, "Cu–Au": 2.58}, "neighbours": {"Cu1": "6 Cu (2 at 2.51 and 4 at 2.69 Å), 4 Ga (2 at 2.54 and 2 at 2.58 Å) and 1 Au at 2.58 Å", "Cu2": "6 Cu at 2.44 to 2.69 Å, 2 Ga at 2.46 Å and 2 Au at 2.68 Å", "Au": "10 Cu (2 at 2.58 and 8 at 2.68 Å) and 4 Ga at 3.13 Å", "Ga": "8 Cu (4 at 2.46, 2 at 2.54 and 2 at 2.58 Å) and 2 Au at 3.13 Å [2 more Cu at 3.09 Å]"}, "shortest_distances_of_other_pairs_Å": {"Ga–Ga": 3.79}, "lowest_mixture_of_other_formulas": [{"formula": "Cu3Ga", "space_group": "P6_3/mmc", "share_of_atoms": 0.667, "formation_energy_eV_per_atom": -0.105, "structure_is_from": "the Materials Project"}, {"formula": "Cu3Au", "space_group": "Pm-3m", "share_of_atoms": 0.222, "formation_energy_eV_per_atom": -0.041, "structure_is_from": "the Materials Project"}, {"formula": "AuGa", "space_group": "Pnma", "share_of_atoms": 0.111, "formation_energy_eV_per_atom": -0.219, "structure_is_from": "the Materials Project"}], "energy_above_that_mixture_meV_per_atom": 67}, "notes_on_the_results": {"notes": ["No lower state came from starting with parallel spins."]}, "run_times": {"relaxation_and_ground_state": ["The learned potential PET-MAD, first guess at the structure, which DFT may not use (9 atoms): 9 s on 4 vCPUs (AMD EPYC).", "r²SCAN single point, 5 runs (9 atoms): from 5 s (240 k-points, light settings) to 18 s (768 k-points) on 4 vCPUs (AMD EPYC), summing to 51 s.", "r²SCAN relaxation (9 atoms, 320 k-points, 5 steps): 9 s on 16 vCPUs (Intel Xeon).", "r²SCAN single point with band energies (9 atoms, 432 k-points, bands at 326 k-points): 19 s on 16 vCPUs (Intel Xeon).", "r²SCAN single point with density of states (9 atoms, 144 k-points, 1,152-point k-mesh for the density of states): 11 s on 4 vCPUs (AMD EPYC).", "r²SCAN+SOC single point with density of states (9 atoms, 144 k-points, 1,152-point k-mesh for the density of states): 28 s on 16 vCPUs (Intel Xeon).", "Together these used 20 vCPU-minutes."]}}